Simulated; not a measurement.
{"formula": "Zr2SeS3", "space_group": "C2/m", "property": "point defect", "of": {"defect": "S vacancy", "site": ["S", "4i", 0.3677, 0, 0.0549]}, "method": {"name": "DD-RSH-CAM supercell at one k-point, with the atoms held where r²SCAN+rVV10 left them after a search in PBEsol, and corrected for its size", "program": "VASP 6.6.1, with our DFT code for the band gap and the permittivities, and pydefect 0.10.1 for the correction", "known_error": "Seven anion vacancies' levels were 0.2 eV from measured ones on average."}, "notes": ["A shallow level's depth isn't the hybrid's own, since the model takes its mass and permittivity from the study in r²SCAN."], "caution": "Some of these results are doubtful; see the notes after them.", "values": {"host_band_gap_eV": 1.5, "stable_charges": [2, 1, 0], "further_charges_may_be_stable": true, "transition_levels": [{"charges": "+2/+1", "above_valence_band_eV": 1.45, "below_conduction_band_eV": 0.05, "kind": "shallow donor"}, {"charges": "+1/0", "above_valence_band_eV": 1.49, "below_conduction_band_eV": 0.01, "kind": "shallow donor"}]}, "structure": {"cell": {"a": 16.075, "b": 3.707, "c": 12.832, "beta": 130.54}, "sites": [["Zr", "4i", 0.2457, 0, 0.1206], ["Zr", "4i", 0.2528, 0, 0.626], ["Se", "4i", 0.1209, 0, 0.6865], ["S", "4i", 0.1314, 0, 0.1949], ["S", "4i", 0.3677, 0, 0.0549], ["S", "4i", 0.3662, 0, 0.5518]], "relaxed_in": "r²SCAN+rVV10", "starting_structure": "a calculated one from the Alexandria database"}, "ground_state": {"method": "r²SCAN+rVV10", "program": "our DFT code", "energy_above_hull_meV_per_atom": 10, "magnetic_order": "none"}, "notes_on_the_results": {"notes": ["Charges from +2 to 0 were calculated, in a supercell of 48 atoms whose images lie 9.8 Å apart. There, at one mean-value k-point, away from Γ, VASP relaxed seven defect structures with PBEsol, and then, with r²SCAN+rVV10, the best at each charge that the defect held. A relaxation stops, often at its first step in the second functional, once it is predicted to gain under 4 meV more in the first or 8 meV in the second, and that gain is counted. One that runs out of steps may have up to 50 meV left. The size correction (after Kumagai and Oba) uses a static permittivity of 5 to 46 by axis. Of three sites it is on the one that is lowest at a charge of +2, by 0.02 and 0.10 eV in PBEsol. Its other charges were started only there, and on another site its levels may differ.", "VASP then ran DD-RSH-CAM on two of the defect's structures and on the perfect cell, with the atoms held. Those are the states that were stable in r²SCAN or might become so, and the hybrid hasn't tested any other charge. The valence-band top is the perfect cell's highest level, moved by r²SCAN's step from its k-point to the true top, and the gap of 1.5 eV is DD-RSH-CAM's by our DFT code. DD-RSH-CAM's share of exact exchange falls from 100% at short range to 12% at long range, which is the inverse of the crystal's electronic permittivity, and is half way between at 0.4 Å. Where a band edge is made of d levels whose shell isn't full, DD-RSH-CAM's gap can be far too wide: by 1 to 3 eV in the monoxides from MnO to NiO (Liu et al., 2020, J. Phys.: Condens. Matter 32, 015502). In our tests it is 0.7 eV too wide in TiO₂, whose shell is empty, and in LiCoO₂, whose cobalt has no moment, it is 6.5 eV where HSE06 gives 4.2.", "As the Fermi level rises through the gap, the defect's charge goes from +2 to +1, then 0. (+2/+1) is shallow: no deeper state of its electron was found, and a hydrogen-like model with a calculated band mass of 0.51 free-electron masses binds it by roughly 0.054 eV. (+1/0) is shallow: no deeper state of its electron was found, and a hydrogen-like model with a calculated band mass of 0.51 free-electron masses binds it by roughly 0.014 eV. No negative state was found to be stable in the gap.", "Counting from the valence-band top, the study from r²SCAN+rVV10's energies, in HSE06's gap of 1.3 eV, has (+2/+1) shallow, about 0.054 eV from the conduction-band bottom by a hydrogen-like model; (+1/0) shallow, about 0.014 eV from the conduction-band bottom by a hydrogen-like model.", "At a charge of +2, its 3 nearest Zr (at first 2.55 to 2.59 Å away) move about 0.4 Å outwards.", "In DD-RSH-CAM some of the charge is in a band at a charge of +1, so that state is left out.", "No run was made at a negative charge, since the search stops where PBEsol shows no level of the defect's own for more electrons, so such a state isn't ruled out.", "These further numbers aren't settled. A state at a charge of +1 isn't counted, since some of the charge is in a band. If it is counted, then by DD-RSH-CAM's own states, at +2 and +1, (+2/+1) lies 0.04 eV below the conduction-band bottom. The energy of so spread an electron depends on the cell. At its one k-point, the perfect crystal's lowest empty level lies 0.28 eV above the conduction-band bottom, and the electron gains up to 0.21 eV by exchange with itself.", "The remaining notes are on the crystal's structure and ground state.", "At its size, the gap in r²SCAN+rVV10 is typically 20 to 40% too narrow, by our tests, and can be under half the real one."]}, "run_times": {"this_property": ["Our DFT code, r²SCAN DFPT permittivity and Born charges with their ground state (12 atoms, 80 k-points, 320-point k-mesh for the density and further k-points of its own for the field's response): 96 s on 16 vCPUs (AMD EPYC).", "Our DFT code, RPA@r²SCAN dielectric matrix at one q-point with its ground state (12 atoms, 3 k-points, 1,212 empty bands, 150 eV screening cutoff): 21 s on 16 vCPUs (AMD EPYC).", "Our DFT code, DD-RSH-CAM single point (12 atoms, 60 k-points): 1.8 min on 16 vCPUs (AMD EPYC).", "Our DFT code, DD-RSH-CAM's screened stand-in single point with band energies (12 atoms, 60 k-points, bands at 4 k-points): 3.5 min on 16 vCPUs (AMD EPYC).", "Our DFT code, r²SCAN single point, 2 runs (12 atoms): 14 s (36 k-points) and 24 s (135 k-points) on 4 vCPUs (AMD EPYC).", "Our DFT code, r²SCAN single point with band energies, 2 runs (12 atoms, 80 k-points): 9 s (bands at 69 k-points) and 15 s (bands at 157 k-points) on 16 vCPUs (AMD EPYC).", "Our DFT code, HSE06 single point with band energies (12 atoms, 60 k-points, bands at 4 k-points): 2.8 min on 16 vCPUs (AMD EPYC).", "Our DFT code, r²SCAN single point with band energies (12 atoms, 81 k-points, bands at 4 k-points): 12 s on 4 vCPUs (AMD EPYC).", "Our DFT code, r²SCAN DFPT Γ-point phonons, permittivity and Born charges with their ground state (12 atoms, 80 k-points, 320-point k-mesh for the density and further k-points of its own for the field's response): 2.5 min on 16 vCPUs (AMD EPYC).", "pydefect, finite-size charge corrections, 8 runs: 3 s each on 4 vCPUs (AMD EPYC), summing to 24 s.", "Its runs, timed or not, include those on the perfect crystal, and the semilocal search for the defect's structures."]}}